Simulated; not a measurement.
{"series": "A molecule breaks one of a surface atom's bonds (the etchant: HF; the proton's relay: none; the atom's end groups: F₃; the atom's bonds to the solid: 1; the earlier steps: 1 × HF; the kind of bond: one to the solid)", "what_changes": "the surface and its site", "about": "These values are gathered from the members' own records, and the series may have further members that aren't given here. A pair of members is compared in the methods that have both. The methods disagree on it if two put it in opposite orders, each by more than any stated margin, and it's otherwise too close to tell if one is within that margin. Signs are counted likewise. A percentage is null where the mean size is within the margin. Agreement between methods doesn't show that they're right.", "quantities": [{"quantity": "the adsorption energy, in eV", "methods_and_checks": ["Plane-wave PAW DFT on slabs in the DFT code, with no zero-point terms. A learned potential proposed the structures, r²SCAN+rVV10 converged them, and any other method is a single point on those. Where 17 saddles from the same search were set against experiments, mostly for small molecules on silicon and metals, r²SCAN+rVV10's energy from the gas was off by 0.38 eV on average (70% of their mean size), and too low in 16. Against seven measured activation energies of eliminations from silanes, halodisilanes and germanes in the gas, r²SCAN+rVV10 with zero-point terms was off by 0.18 eV on average (8%), and missed our mark on the changes between like reactions (0.28 eV off, or about 100% of their mean size). On those molecules ωB97M-V (7%) and CCSD(T) (5%) met our marks. The highest step of one atom's removal didn't predict the measured activation energies of eight whole etches of Si and SiO₂, and missed our mark. Three of those, all by halogens or their atoms, had a stage for which no path to a stable product was found, and the other five were off by 0.8 eV on average (about 80%). RPBE has no dispersion term, so can put a state that dispersion binds, as it does a large adsorbed molecule, far too high. The methods' agreement is therefore also counted without it. A value “on a cluster” is a hybrid's on the slab, corrected to the named method on a cluster that is cut from it, and so isn't independent of that hybrid's."], "members": [{"member": "amorphous SiO₂ with 4.1 OH per nm²; site 2; (*O)SiF₃; bond to *O (a back bond)", "note": "Its own record lists a doubt.", "r²SCAN+rVV10": -0.77, "CCSD(T) on a cluster": -0.67, "HSE06-D3(BJ)": -0.71, "rev-vdW-DF2": -0.69, "RPBE": -0.39, "ωB97M-V": -0.68}, {"member": "α-quartz SiO₂(0001) with 9.7 geminal silanols per nm²; site 1; (*O)SiF₃; bond to *O (a back bond)", "note": "Its own record lists a doubt.", "r²SCAN+rVV10": -0.68, "CCSD(T) on a cluster": -0.63, "HSE06-D3(BJ)": -0.59, "rev-vdW-DF2": -0.59, "RPBE": -0.37, "ωB97M-V": -0.62}], "agreement": {"margin": 0.03, "all methods but CCSD(T) on a cluster and RPBE": {"on_each_member's_sign": {"agree": 2, "disagree": 0}, "on_each_pair's_order": {"agree": 1, "disagree": 0}}, "all methods": {"on_each_member's_sign": {"agree": 2, "disagree": 0}, "on_each_pair's_order": {"agree": 0, "disagree": 0, "too_close_to_tell": 1}}, "HSE06-D3(BJ) against r²SCAN+rVV10": {"on_each_member's_sign": {"agree": 2, "disagree": 0}, "on_each_pair's_order": {"agree": 1, "disagree": 0}, "mean_difference": 0.075, "mean_absolute_difference_as_percent_of_the_mean_size": 10.3, "mean_absolute_difference_in_changes_between_members_as_percent_of_their_mean_size": 33.3}, "rev-vdW-DF2 against r²SCAN+rVV10": {"on_each_member's_sign": {"agree": 2, "disagree": 0}, "on_each_pair's_order": {"agree": 1, "disagree": 0}, "mean_difference": 0.085, "mean_absolute_difference_as_percent_of_the_mean_size": 11.7, "mean_absolute_difference_in_changes_between_members_as_percent_of_their_mean_size": 11.1}, "ωB97M-V against r²SCAN+rVV10": {"on_each_member's_sign": {"agree": 2, "disagree": 0}, "on_each_pair's_order": {"agree": 1, "disagree": 0}, "mean_difference": 0.075, "mean_absolute_difference_as_percent_of_the_mean_size": 10.3, "mean_absolute_difference_in_changes_between_members_as_percent_of_their_mean_size": 33.3}, "CCSD(T) on a cluster against r²SCAN+rVV10": {"on_each_member's_sign": {"agree": 2, "disagree": 0}, "on_each_pair's_order": {"agree": 1, "disagree": 0}, "mean_difference": 0.075, "mean_absolute_difference_as_percent_of_the_mean_size": 10.3, "mean_absolute_difference_in_changes_between_members_as_percent_of_their_mean_size": 55.6}, "RPBE against r²SCAN+rVV10": {"on_each_member's_sign": {"agree": 2, "disagree": 0}, "on_each_pair's_order": {"agree": 0, "disagree": 0, "too_close_to_tell": 1}, "mean_difference": 0.345, "mean_absolute_difference_as_percent_of_the_mean_size": 47.6, "mean_absolute_difference_in_changes_between_members_as_percent_of_their_mean_size": 77.8}}}, {"quantity": "the reaction energy, in eV", "methods_and_checks": ["Plane-wave PAW DFT on slabs in the DFT code, with no zero-point terms. A learned potential proposed the structures, r²SCAN+rVV10 converged them, and any other method is a single point on those. Where 17 saddles from the same search were set against experiments, mostly for small molecules on silicon and metals, r²SCAN+rVV10's energy from the gas was off by 0.38 eV on average (70% of their mean size), and too low in 16. Against seven measured activation energies of eliminations from silanes, halodisilanes and germanes in the gas, r²SCAN+rVV10 with zero-point terms was off by 0.18 eV on average (8%), and missed our mark on the changes between like reactions (0.28 eV off, or about 100% of their mean size). On those molecules ωB97M-V (7%) and CCSD(T) (5%) met our marks. The highest step of one atom's removal didn't predict the measured activation energies of eight whole etches of Si and SiO₂, and missed our mark. Three of those, all by halogens or their atoms, had a stage for which no path to a stable product was found, and the other five were off by 0.8 eV on average (about 80%). RPBE has no dispersion term, so can put a state that dispersion binds, as it does a large adsorbed molecule, far too high. The methods' agreement is therefore also counted without it. A value “on a cluster” is a hybrid's on the slab, corrected to the named method on a cluster that is cut from it, and so isn't independent of that hybrid's."], "members": [{"member": "amorphous SiO₂ with 4.1 OH per nm²; site 2; (*O)SiF₃; bond to *O (a back bond)", "note": "Its own record lists a doubt. It's to the lowest product found. The path's own is -0.03 eV in r²SCAN+rVV10.", "r²SCAN+rVV10": -0.16, "CCSD(T) on a cluster": -0.12, "HSE06-D3(BJ)": -0.12, "rev-vdW-DF2": -0.22, "RPBE": -0.53, "ωB97M-V": -0.12}, {"member": "α-quartz SiO₂(0001) with 9.7 geminal silanols per nm²; site 1; (*O)SiF₃; bond to *O (a back bond)", "note": "Its own record lists a doubt.", "r²SCAN+rVV10": -0.22, "CCSD(T) on a cluster": -0.23, "HSE06-D3(BJ)": -0.24, "rev-vdW-DF2": -0.38, "RPBE": -1.08, "ωB97M-V": -0.17}], "agreement": {"margin": 0.03, "all methods but CCSD(T) on a cluster and RPBE": {"on_each_member's_sign": {"agree": 2, "disagree": 0}, "on_each_pair's_order": {"agree": 1, "disagree": 0}}, "all methods": {"on_each_member's_sign": {"agree": 2, "disagree": 0}, "on_each_pair's_order": {"agree": 1, "disagree": 0}}, "HSE06-D3(BJ) against r²SCAN+rVV10": {"on_each_member's_sign": {"agree": 2, "disagree": 0}, "on_each_pair's_order": {"agree": 1, "disagree": 0}, "mean_difference": 0.01, "mean_absolute_difference_as_percent_of_the_mean_size": 15.8, "mean_absolute_difference_in_changes_between_members_as_percent_of_their_mean_size": 100.0}, "rev-vdW-DF2 against r²SCAN+rVV10": {"on_each_member's_sign": {"agree": 2, "disagree": 0}, "on_each_pair's_order": {"agree": 1, "disagree": 0}, "mean_difference": -0.11, "mean_absolute_difference_as_percent_of_the_mean_size": 57.9, "mean_absolute_difference_in_changes_between_members_as_percent_of_their_mean_size": 166.7}, "ωB97M-V against r²SCAN+rVV10": {"on_each_member's_sign": {"agree": 2, "disagree": 0}, "on_each_pair's_order": {"agree": 1, "disagree": 0}, "mean_difference": 0.045, "mean_absolute_difference_as_percent_of_the_mean_size": 23.7, "mean_absolute_difference_in_changes_between_members_as_percent_of_their_mean_size": 16.7}, "CCSD(T) on a cluster against r²SCAN+rVV10": {"on_each_member's_sign": {"agree": 2, "disagree": 0}, "on_each_pair's_order": {"agree": 1, "disagree": 0}, "mean_difference": 0.015, "mean_absolute_difference_as_percent_of_the_mean_size": 13.2, "mean_absolute_difference_in_changes_between_members_as_percent_of_their_mean_size": 83.3}, "RPBE against r²SCAN+rVV10": {"on_each_member's_sign": {"agree": 2, "disagree": 0}, "on_each_pair's_order": {"agree": 1, "disagree": 0}, "mean_difference": -0.615, "mean_absolute_difference_as_percent_of_the_mean_size": 323.7, "mean_absolute_difference_in_changes_between_members_as_percent_of_their_mean_size": 816.7}}}]}